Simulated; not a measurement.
{"capacitor": "A film of wurtzite Zn₀.₆₇Mg₀.₃₃O (0001), 8 cation planes thick, at the polar bulk's lattice, between Zr-ended ZrN(111) electrodes", "model": "It's a periodic stack at 0 K, which starts as one domain with abrupt, coherent interfaces, though the search may move their outermost anions. One slab of the electrode joins the film's top to the next image's bottom, which shorts the capacitor. The cell's area is 27.2 Å², each plane has 3 of the film's cations, and the electrodes are strained onto it. The alloy is one ordered arrangement, with the same composition in every layer, and its rarer cations in zigzag chains of neighbours across the film, so its gap can differ from a random alloy's. Unless a change is named, the film starts stoichiometric, in whole bilayers. Polarisation is counted from the flat, layered form's, so it points to the metal-polar face.", "method": "Plane-wave PAW DFT in VASP 6.6.1 at 520 eV, with 6 irreducible k-points, Gaussian smearing of 0.15 eV and no spin. For each face the learned potential PET-MAD proposed structures, from a basin-hopping search of the registry and the outermost atoms' places, at one orientation of the electrode. Where it found several low ones, they were ranked by three DFT steps each, in a film of 6 cation planes whose middle was held as in the bulk. The whole stack's atoms and its third cell vector were then relaxed in r²SCAN+rVV10, with PET-MAD proposing the steps. Every other method is a single point on that structure. A barrier is the distance from the Fermi level to the film's band edge, extrapolated to its outermost cations along the straight line of the electrostatic potential at its middle's atoms, whose slope is the field. In a polar (001) fluorite that line is fitted with a tail from each face, which falls to 31% a plane, so its field is the one that the middle would have without the faces' distortions. r²SCAN+rVV10's edges are those of a crystal that repeats the film's middle, on a Γ-centred mesh and without spin–orbit coupling. Each other method's edges are those, moved by its difference from r²SCAN+rVV10 in the bulk. r²SCAN+rVV10, PBEsol, LDA and RPBE, whose gaps are too small, are each self-consistent in the whole stack. The values with HSE06's edges keep r²SCAN+rVV10's potential and Fermi level in the stack. The polarisation is the Berry phase of the crystal that repeats the middle, and the displacement field adds the electrons' response to the film's field, by PBEsol's optical permittivity. A layer's offset is null where it lacks a fifth or more of the bulk's anions. A contact is a pair within 1.2 times the sum of its covalent radii, and isn't a bond where anions lie between two metals.", "known_errors": "These ideal interfaces miss our marks against measured ones, which are rough, oxidised and full of defects. Our 52 barriers with HSE06's edges are a mean of 0.6 eV (28%) off, counting three that we couldn't calculate as wholly wrong, and their changes between electrodes 0.47 eV (94%), with 71% of signs right. In GaN the Fermi level always came out too near the valence band, by up to 1.2 eV. In our own tests, HSE06 in the whole stack differed from its edges alone by a mean of 0.15 eV, and by up to 0.7 (25%). An electrode twice as thick moved two stacks' barriers by up to 0.07 eV (3%), and Quantum ESPRESSO matched VASP's PBEsol barriers to a mean of 0.01 eV (under 1%). The barriers' changes on switching also miss our mark. Eight are a mean of 0.7 eV (130%) from measured ones, which is worse than guessing no change. SrRuO₃'s screening length on BaTiO₃ is 2.1 and 3.4 times two measured ones. An electrode twice as thick moved two stacks' changes by 0.05 eV (14 and 10%). Faces of nearly the same energy can have very different barriers, and the search can miss a lower one. Between HfO₂, Hf₀.₅Zr₀.₅O₂ and ZrO₂ on one electrode, beyond the usual shift between those films, 30% of the barriers differed by over 0.25 eV (14% of their mean), and the worst by 2.5 eV, which can reverse the change on switching. So such a difference may come from the face that was found, and not from the film or electrode.", "numerical_checks": "The relaxation took 11 DFT points, and left a largest force of 0.027 eV/Å. A single point with spin ended with no moment over 0.05 µB. A finer k-mesh moves PBEsol's barriers by up to 0.071 eV (4.4% of its gap), and the voltage across the film from -0.595 to -0.643 V (by 8%).", "doubts": ["Some of these results are doubtful; see the notes after them."], "the_film's_bulk": {"lattice": "stress-free", "atoms_in_its_cell": 12, "that_cell's_r²SCAN+rVV10_edges_A": [5.607, 5.609, 5.167], "angles_deg": [90.0, 90.0, 120.0], "gaps_eV": {"r²SCAN+rVV10": 2.15, "PBEsol": 1.62, "LDA": 1.66, "RPBE": 1.83, "HSE06": 3.45}, "the_polar_phase's_r²SCAN+rVV10_polarisation_across_the_film_uC_per_cm2": 82.8, "its_PBEsol_optical_permittivity": 4.1}, "the_electrodes": {"crystal": "rock-salt ZrN", "face": "Zr-ended ZrN(111)", "r²SCAN+rVV10_bulk_a_b_c_A": [4.577, 4.577, 4.577], "principal_strains_to_fit_the_film_percent": [0.1, 0.0], "atomic_planes": 7, "atoms_in_its_first_plane": {"Zr": 3}}, "on_switching": {"about": "The downward state is the upward one inverted. Each polarity has its own lowest interfaces, so these include any change in their bonding or registry, which a real electrode may not follow. The effective screening length is ε₀ times the barrier's change over the displacement field's, and is negative where that bonding outweighs the imperfect screening.", "either_electrode": {"electron_barrier_with_the_polarisation_pointing_away_less_towards_it_eV": {"r²SCAN+rVV10": 0.83, "PBEsol": 0.59, "LDA": 0.57, "RPBE": 0.67, "the_methods_agree_in_sign": "yes", "PBEsol_on_a_finer_k-mesh": 0.64}, "r²SCAN+rVV10_effective_screening_length_A": 0.047}}, "polarised_upwards": {"outcome": "It stays polar, with 96% of the bulk's polarisation across its middle.", "between_the_outermost_cation_planes_A": 17.43, "barriers_at_the_bottom_and_top_eV": {"HSE06's edges on r²SCAN+rVV10's line-up": {"for_electrons": [0.3, -0.52], "for_holes": [3.14, 3.97]}, "r²SCAN+rVV10": {"for_electrons": [-0.09, -0.92], "for_holes": [2.23, 3.06]}, "PBEsol": {"for_electrons": [-0.31, -0.9], "for_holes": [1.92, 2.52]}, "LDA": {"for_electrons": [-0.31, -0.88], "for_holes": [1.96, 2.53]}, "RPBE": {"for_electrons": [-0.2, -0.87], "for_holes": [2.03, 2.69]}, "PBEsol_on_a_finer_k-mesh": {"for_electrons": [-0.23, -0.88], "for_holes": [1.85, 2.49]}}, "upward_field_in_the_film_MV_per_cm": {"r²SCAN+rVV10": -4.8, "PBEsol": -3.4, "LDA": -3.3, "RPBE": -3.8}, "r²SCAN+rVV10_in_the_middle": {"upward_polarisation_of_its_structure_at_no_field_uC_per_cm2": 79.8, "upward_displacement_field_uC_per_cm2": 78.1, "strain_across_the_film_percent": -0.5}, "r²SCAN+rVV10_cation_planes_from_the_bottom": {"height_A": [0.0, 2.56, 5.13, 7.71, 10.28, 12.84, 15.45, 17.43], "cations'_offset_above_their_layer's_anions_A": [2.12, 0.59, 0.59, 0.58, 0.58, 0.57, 0.63, -1.99], "that_offset_in_the_bulk_A": [0.61, 0.61, 0.61, 0.61, 0.61, 0.61, 0.61, 0.61], "states_at_the_Fermi_level_per_eV_and_cation": [0.11, 0.0087, 0.0021, 0.0034, 0.0045, 0.005, 0.0064, 0.015], "cations'_mean_Bader_charge_e": [0.59, 1.39, 1.41, 1.41, 1.4, 1.4, 0.94, 0.52]}, "r²SCAN+rVV10_interfaces": {"bottom": {"outermost_cations_to_the_electrode's_first_plane_A": 3.22, "that_plane's_buckling_A": 0.02, "outermost_non-metals'_heights_beyond_those_cations_A": {"O": [2.07, 2.15, 2.15]}, "contacts_from_the_film_to_the_electrode": [{"pair": "O–Zr", "per_nm2": 33.0, "shortest_and_mean_A": [2.13, 2.17]}, {"pair": "Mg–Zr", "per_nm2": 7.3, "shortest_and_mean_A": [3.61, 3.61]}], "this_face_has_reacted": "The electrode took 3 of the film's O in each cell, against 3 of its cations in a plane.", "Bader_charge_of_the_electrode's_nearer_half_e_per_nm2": 13.02, "outermost_non-metals'_mean_Bader_charges_e": {"O": -1.42}, "search": "PET-MAD relaxed 192 structures, and DFT tried 4. In J/m² over the chosen one they had 0.00, 0.38, 0.19, 0.22 in r²SCAN+rVV10, roughly, and 0.00, 0.06, 0.10, 0.13 on PET-MAD."}, "top": {"outermost_cations_to_the_electrode's_first_plane_A": 3.15, "that_plane's_buckling_A": 0.01, "outermost_non-metals'_heights_beyond_those_cations_A": {"O": [1.93, 2.02, 2.02]}, "contacts_from_the_film_to_the_electrode": [{"pair": "O–Zr", "per_nm2": 33.0, "shortest_and_mean_A": [2.18, 2.2]}, {"pair": "Zn–Zr", "per_nm2": 7.3, "shortest_and_mean_A": [3.55, 3.55]}, {"pair": "Mg–Zr", "per_nm2": 11.0, "shortest_and_mean_A": [3.7, 3.72]}], "this_face_has_reacted": "The electrode took 3 of the film's O in each cell, against 3 of its cations in a plane.", "Bader_charge_of_the_electrode's_nearer_half_e_per_nm2": 12.08, "outermost_non-metals'_mean_Bader_charges_e": {"O": -1.43}, "search": "PET-MAD relaxed 192 structures, and DFT tried 3. In J/m² over the chosen one they had 0.00, 0.25, 0.39 in r²SCAN+rVV10, roughly, and 0.00, 0.15, 0.32 on PET-MAD."}}, "r²SCAN+rVV10_structure": {"formula": "O24Mg8Zn16Zr12N9", "cell_A": [[5.607, 0.0, 0.0], [-2.804, 4.858, 0.0], [-1.829, 0.13, 31.642]], "atoms_x_y_z_A": "Zr 2.81 4.85 -5.83; Zr -0.03 3.22 -5.83; Zr 2.79 1.63 -5.82; N 0.93 4.85 -4.48; N 3.72 3.23 -4.47; N 0.92 1.61 -4.47; Zr -0.96 4.84 -3.23; Zr 4.66 1.63 -3.21; Zr 1.86 3.22 -3.21; O -0.01 3.28 -2.15; O 2.79 1.57 -2.15; O 2.80 4.85 -2.07; Mg 2.51 4.85 -0.06; Zn 0.18 2.68 0.03; Zn 2.97 2.16 0.03; O -2.77 4.84 1.91; O 0.03 3.26 1.99; O 2.83 1.57 1.99; Zn -0.91 1.61 2.55; Mg -0.92 4.84 2.55; Zn 1.90 3.22 2.56; O -0.94 4.85 4.53; O -0.92 1.60 4.54; O 1.89 3.24 4.55; Zn 2.81 1.60 5.12; Zn 0.00 3.24 5.13; Mg -2.79 4.85 5.14; O 0.04 0.01 7.11; O 0.00 3.25 7.13; O 2.82 1.60 7.13; Zn 1.89 3.25 7.66; Zn -0.91 1.62 7.71; Mg 1.88 0.01 7.75; O 1.90 3.28 9.64; O -0.90 1.60 9.72; O 1.85 0.01 9.74; Zn 0.05 3.24 10.23; Zn 2.81 1.66 10.23; Mg 2.79 4.85 10.37; O 0.11 3.28 12.20; O 2.81 1.71 12.20; O -2.77 4.86 12.39; Mg 1.99 0.03 12.73; Zn -0.93 1.72 12.74; Zn 1.88 3.21 13.04; O 1.99 0.10 14.66; O -0.94 1.78 14.68; Mg 0.09 0.18 15.03; O 1.90 3.32 15.10; Zn -0.18 3.36 15.65; Zn 2.95 1.54 15.65; Mg 1.93 3.41 17.36; Zn -0.70 1.62 17.46; Zn 1.70 0.25 17.46; O 1.90 3.35 19.36; O -0.91 1.75 19.44; O 1.91 0.12 19.45; Zr 0.04 3.36 20.57; Zr 2.83 1.75 20.57; Zr 0.02 0.11 20.59; N 0.96 1.73 21.80; N -1.83 3.36 21.81; N 3.76 0.13 21.81; Zr -0.91 1.74 23.14; Zr 1.90 3.37 23.14; Zr 1.90 0.12 23.16; N 0.03 3.36 24.49; N 2.83 1.74 24.49; N 0.03 0.12 24.49"}}, "notes_on_the_results": {"doubts": ["In this stack, the bottom face reacted in the search and isn't abrupt, as the electrode took 3 of the film's O in each cell, against 3 of its cations in a plane.", "In this stack, the top face reacted in the search and isn't abrupt, as the electrode took 3 of the film's O in each cell, against 3 of its cations in a plane.", "In this stack, in r²SCAN+rVV10 a band edge at a face is past the Fermi level, so carriers have spilled into the film. "]}, "run_times": ["r²SCAN+rVV10 relaxation of the film's bulk crystal in VASP (12 atoms): 1,563 s on 32 vCPUs (AMD EPYC).", "r²SCAN+rVV10, PBEsol, LDA, RPBE, TASK band edges of the film's bulk crystal in VASP (12 atoms): 233 s on 32 vCPUs (AMD EPYC).", "HSE06 band edges of the film's bulk crystal in VASP (12 atoms): 1,247 s on 32 vCPUs (AMD EPYC).", "r²SCAN+rVV10 Berry phases and PBEsol optical permittivity of the film's bulk crystal in VASP (12 atoms): 594 s on 32 vCPUs (AMD EPYC).", "r²SCAN+rVV10 relaxation of an electrode's bulk crystal in VASP (8 atoms): 993 s on 16 vCPUs (AMD EPYC).", "search for an interface's structure with the learned potential PET-MAD, 2 runs (45 atoms): 151 to 160 s each on 32 vCPUs (Intel Xeon).", "first relaxation of a capacitor with the learned potential PET-MAD, 7 runs (57 to 69 atoms): 15 to 18 s each on 8 vCPUs (AMD EPYC).", "r²SCAN+rVV10 relaxation of a capacitor in VASP, with steps from PET-MAD, 8 runs (57 to 69 atoms): 1,023 to 3,294 s each on 32 vCPUs (AMD EPYC, Intel Xeon).", "r²SCAN+rVV10 single point of a capacitor in VASP, with Bader charges by critic2 (69 atoms): 600 s on 32 vCPUs (AMD EPYC).", "PBEsol, LDA, RPBE single points of a capacitor in VASP (69 atoms): 610 s on 32 vCPUs (AMD EPYC).", "PBEsol single point of a capacitor in VASP (69 atoms): 444 s on 32 vCPUs (AMD EPYC).", "r²SCAN+rVV10 single point of a capacitor with spin in VASP (69 atoms): 1,647 s on 32 vCPUs (AMD EPYC).", "r²SCAN+rVV10 band edges and Berry phase of a crystal that repeats the film's middle in VASP (12 atoms): 70 s on 32 vCPUs (Intel Xeon)."]}